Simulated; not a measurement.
{"formula": "CdGa2Se4", "space_group": "I-4", "property": "large polarons", "method": {"name": "r²SCAN+rVV10, by Fröhlich's model and Feynman's solution of it, from the band masses, the Born charges and the vibrations at Γ, with the response to a field in r²SCAN", "program": "dft", "known_error": "In our tests on six simple semiconductors and halides, the electrons' coupling lay within 20% of the value that follows from measurements in five (listed by Devreese, arXiv:cond-mat/0004497) and was half of it in CuCl (whose measured phonon we took from memory), and holes, edges of d or f bands and compounds of Pb, Bi or Po weren't tested."}, "notes": ["Spin–orbit coupling is left out. Where an edge is made of the levels of Se, other than s levels, it can change that carrier's mass severalfold, and the other values change with the mass.", "Masses are in electron masses, at the polar phonons' energy from each band edge, and α is the Fröhlich coupling. The model leaves out short-range forces, which can trap a carrier whatever its α.", "The remaining notes are on the crystal's structure and ground state.", "The gap in r²SCAN+rVV10 is typically 20 to 30% too narrow, by our tests."], "caution": "The crystal's structure or ground state is in some doubt; see the notes after the results.", "structure": {"cell": {"a": 5.764, "c": 10.745}, "sites": [["Cd", "2a", 0, 0, 0], ["Ga", "2b", 0, 0, 0.5], ["Ga", "2c", 0, 0.5, 0.25], ["Se", "8g", 0.2399, 0.2251, 0.3611]], "relaxed_in": "r²SCAN+rVV10", "starting_structure": "a measured one from the Crystallography Open Database"}, "values": {"electron_frohlich_coupling": 0.465, "electron_polaron_binding_meV": 12, "electron_polaron_mass_m_e": 0.18, "hole_frohlich_coupling": 0.918, "hole_polaron_binding_meV": 24, "hole_polaron_mass_m_e": 0.93, "mean_longitudinal_polar_phonon_meV": 26}, "ground_state": {"method": "r²SCAN+rVV10", "program": "dft", "energy_above_hull_meV_per_atom": 0, "magnetic_order": "none"}, "notes_on_the_results": {"notes": ["ε∞ is 6.62 and ε₀ is 9.80, and 1/ε∞ − 1/ε₀, as a mean over directions, is 0.0489. The longitudinal polar modes that screen most lie between 13 and 34 meV.", "Electrons, at Γ: the conductivity mass is 0.17, and α uses ⟨√m⟩² = 0.17. Summed over the polar modes, α is 0.46, and with a mean phonon of 26 meV the length √(ħ/2mω) is 29.4 Å. The polaron is bound by 12.3 meV, and its mass is 0.18.", "Holes, at Γ: the conductivity mass is 0.77, and α uses ⟨√m⟩² = 0.65, over 2 bands. Summed over the polar modes, α is 0.92, and with a mean phonon of 26 meV the length √(ħ/2mω) is 14.9 Å. The polaron is bound by 24.4 meV, and its mass is 0.93. With the band's anisotropy, the coupling adds to the polaron's mass, to first order, as α = 1.06 would in a round band. By direction and band, the masses run from about 0.14 to 3.0 or more, so one mass stands for them only roughly.", "Each band within 0.12 eV of an edge is calculated out to 0.4 Å⁻¹ from it, and interpolated smoothly between the calculated directions. The conductivity mass is from the carriers' mean squared speed in those bands, by Boltzmann's weights. Their kT is set to two fifths of the phonons' energy, so that a parabolic band's current would be carried at that energy.", "For the coupling and the range of masses, a band is taken as a parabola in each direction, which understates α and the polaron's mass where it flattens further out. Where it doesn't reach the phonons' energy, the parabola is fitted where it comes nearest to that, and is rough. In the coupling, a split-off band counts by its Boltzmann factor at 300 K, or is left out if it's over 0.04 eV away and flat in some direction. A polaron's mass is the conductivity mass times the factor that Feynman's whole solution gives for the ellipsoid that best fits its band.", "The remaining notes are on the crystal's structure and ground state.", "Only estimates put some other structures of this formula higher, so one may still be lower. They rest partly on a stored DFT result in the DFT code's r²SCAN+D4, shifted by a fit to the scale of the DFT code's r²SCAN+rVV10, and partly on a structure that a learned potential relaxed, and DFT didn't."]}, "run_times": {"this_property": ["r²SCAN+rVV10 finite-difference Γ-point phonons with their ground state (7 atoms, 5×5×5 k-mesh): 34 s on 16 vCPUs (AMD EPYC).", "r²SCAN DFPT permittivity and Born charges with their ground state (7 atoms, 5×5×5 k-mesh, further k-points of its own for the field's response): 23 s on 16 vCPUs (AMD EPYC).", "r²SCAN+rVV10 single point with band energies (7 atoms, 4×4×4 k-mesh, bands at 49 k-points): 9 s on 4 vCPUs (AMD EPYC).", "Together these used 16 vCPU-minutes."]}}